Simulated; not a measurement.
{"formula": "HfGeTe4", "space_group": "Cmc2_1", "property": "lattice thermal conductivity", "of": {"temperature_K": 300}, "method": {"name": "the phonons' Boltzmann equation with three-phonon, four-phonon and isotope scattering, and wave-like tunnelling between branches, on forces from r²SCAN+rVV10", "program": "The DFT code, phono3py 4.13 and FourPhonon 1.3, with our own scripts for the force constants", "known_error": "In our test of r²SCAN+rVV10 near 300 K on 14 crystals of layers or chains, and none of molecules, it was typically a factor of 1.4 from the measured value, and mostly too high."}, "notes": ["The conductivity is a mean over directions, for the perfect lattice as it is at 0 K, whether or not that survives to this temperature.", "The force constants were fitted to the forces in 118 randomly displaced supercells, with Born charges found by perturbation theory with r²SCAN.", "Across weak bonds the value is the least sure: in three layered crystals, other random supercells moved it by 11 to 24%, and the ratio of the best direction to the worst by up to 37%.", "The strongest bonds set the cubic forces' share, which says little of a loosely held atom.", "The carriers' medians are weighted by the heat that each mode carries, and that of the free path needn't be the product of the other two. These medians follow whichever modes still carry the heat, so more scattering can raise them.", "The carriers' speed along a direction is only its part that way, and the figures that name no direction are of the mean.", "Branches are counted from the lowest at each wavevector.", "The phonons' mesh has 850 wavevectors, and a listed mode's share of the heat is that of all its equivalent wavevectors together. The modes nearest Γ also stand for the longer waves that the mesh misses, so their shares, and those of the lowest frequencies, depend on the mesh.", "Tunnelling between branches is in the conductivity, and is left out of the shares of the heat and of the medians.", "The grains' walls are taken to scatter every phonon. The values by axis within one grain include tunnelling.", "An element's sites are numbered in the order in which the structure lists them.", "Wavevectors q are in the reciprocal axes of the conventional cell. After ≡ comes the shortest equivalent one.", "The values leave out spin–orbit coupling.", "The remaining notes are on the crystal's structure and ground state.", "With spin–orbit coupling a gap in r²SCAN+rVV10 is usually too narrow, so it needn't be nearer the real one than the gap without."], "caution": "The crystal's structure or ground state is in some doubt; see the notes after the results.", "values": {"conductivity_W_per_m_K": 3.3, "conductivity_by_axis_W_per_m_K": {"a": 6.4, "b": 0.96, "c": 2.5}, "isotopically_pure_conductivity_W_per_m_K": 3.3, "conductivity_in_100_nm_grains_W_per_m_K": 2.0, "conductivity_by_axis_within_one_100_nm_grain_W_per_m_K": {"a": 4.2, "b": 0.43, "c": 1.4}, "frequency_below_which_heat_is_carried_in_100_nm_grains_cm-1": {"50%": 42, "90%": 84}, "percent_of_heat_by_the_lowest_three_branches_in_100_nm_grains": 56, "lattice_thermal_diffusivity_mm2_per_s": 2.4, "isochoric_heat_capacity_MJ_per_m3_K": 1.35, "heat_carriers": {"median_free_path_nm": 45, "median_speed_km_per_s": 1.6, "median_lifetime_ps": 26, "percent_of_heat_capacity_that_carries_half_the_heat": 1.5}, "heat_carriers_along_the_best_direction": {"median_speed_km_per_s": 1.4, "median_lifetime_ps": 21, "percent_of_heat_capacity_that_carries_half_the_heat": 1.8}, "heat_carriers_along_the_worst_direction": {"median_speed_km_per_s": 1.1, "median_lifetime_ps": 89, "percent_of_heat_capacity_that_carries_half_the_heat": 0.12}, "frequency_below_which_heat_is_carried_cm-1": {"50%": 31, "90%": 72}, "percent_of_heat_by_frequency_cm-1": {"0 to 10": 6, "10 to 20": 23, "20 to 30": 18, "30 to 40": 16, "40 to 50": 10, "50 to 60": 8, "60 to 70": 8, "70 to 80": 4, "80 to 90": 3, "over 90": 5}, "percent_of_heat_by_branch": {"1": 22, "2": 22, "3": 26, "4": 6, "5": 6, "6": 4, "7 to 36": 14}, "modes_that_carry_the_most_heat": [{"branch": 3, "at": "q = (1/17, 0, 0)", "equivalent_wavevectors": 2, "frequency_cm-1": 18, "speed_km_per_s": 3.5, "lifetime_ps": 130, "percent_of_heat": 2.6}, {"branch": 3, "at": "q = (1/17, 1/5, 0)", "equivalent_wavevectors": 4, "frequency_cm-1": 19, "speed_km_per_s": 3.2, "lifetime_ps": 94, "percent_of_heat": 2.6}, {"branch": 3, "at": "q = (1/17, 1/5, 1/5)", "equivalent_wavevectors": 8, "frequency_cm-1": 26, "speed_km_per_s": 2.8, "lifetime_ps": 48, "percent_of_heat": 1.9}, {"branch": 2, "at": "q = (1/17, 0, 0)", "equivalent_wavevectors": 2, "frequency_cm-1": 9, "speed_km_per_s": 1.8, "lifetime_ps": 340, "percent_of_heat": 1.8}, {"branch": 3, "at": "q = (1/17, 0, 1/5)", "equivalent_wavevectors": 4, "frequency_cm-1": 24, "speed_km_per_s": 3.0, "lifetime_ps": 61, "percent_of_heat": 1.6}, {"branch": 3, "at": "q = (0, 1/5, 0)", "equivalent_wavevectors": 2, "frequency_cm-1": 8, "speed_km_per_s": 2.0, "lifetime_ps": 320, "percent_of_heat": 1.6}, {"branch": 2, "at": "q = (1/17, 1/5, 1/5)", "equivalent_wavevectors": 8, "frequency_cm-1": 18, "speed_km_per_s": 2.0, "lifetime_ps": 75, "percent_of_heat": 1.5}, {"branch": 3, "at": "q = (0, 0, 1/5)", "equivalent_wavevectors": 2, "frequency_cm-1": 19, "speed_km_per_s": 2.8, "lifetime_ps": 87, "percent_of_heat": 1.5}], "heat_capacity_weighted_anharmonic_linewidth_percent_of_frequency": 1.2, "cubic_forces_at_classical_thermal_displacements_percent_of_harmonic": 18, "four_phonon_percent_of_heat_carrying_phonons_scattering": 4, "tunnelling_percent_of_conductivity": 1}, "structure": {"cell": {"a": 3.996, "b": 16.154, "c": 11.028}, "sites": [["Hf", "4a", 0, 0.1531, 0], ["Ge", "4a", 0, 0.2716, 0.1893], ["Te", "4a", 0, 0.1208, 0.7276], ["Te", "4a", 0, 0.2231, 0.4237], ["Te", "4a", 0, 0.3982, 0.6869], ["Te", "4a", 0, 0.4805, 0.4696]], "relaxed_in": "r²SCAN+rVV10", "starting_structure": "a measured one from the Crystallography Open Database"}, "ground_state": {"method": "r²SCAN+rVV10", "program": "dft", "energy_above_hull_meV_per_atom": 0, "magnetic_order": "none"}, "notes_on_the_results": {"notes": ["The conductivity would be 5% higher without four-phonon scattering, and 6% lower in the relaxation-time approximation.", "Our own correction for the longest sound waves, which phono3py's mesh samples poorly, gives 10% of the conductivity.", "By the fitted force constants, the lowest optical mode at Γ is 41 cm⁻¹, moving the atoms mostly along a, with 70% of its kinetic energy on Te (30% on Te3 and 20% on Te4) and 29% on Hf; and the lowest mode of the waves that double the cell, at the zone-boundary point q = (1, 0, 0) ≡ (0, 1, 0), is 21 cm⁻¹, moving the atoms mostly along a, with 66% of its kinetic energy on Te (19% on Te3 and 18% on Te2) and 25% on Hf. Under 40 cm⁻¹ the fit can be off by tens of cm⁻¹, and can hide a weak instability. A mode can be low because its atoms are heavy, so these shares needn't show which atom is held most loosely.", "A separate calculation of its harmonic spectrum, by frozen waves, found no imaginary mode at its own wavevectors.", "The remaining notes are on the crystal's structure and ground state.", "In r²SCAN+rVV10, a gap as narrow as this crystal's is often half the real one, or less."]}, "run_times": {"this_property": ["Drawing of randomly displaced supercells: 1 s on 4 vCPUs (Intel Xeon).", "r²SCAN+rVV10 single point, 83 runs: from 26 s (48 atoms, 4 k-points) to 3.0 min (60 atoms, 4 k-points) on 4 vCPUs, summing to 87 min.", "r²SCAN+rVV10 single point, 31 runs: from 9 s (36 atoms, 2×2×2 k-mesh) to 4.2 min (60 atoms, 18 k-points) on 16 vCPUs, summing to 18 min.", "r²SCAN+rVV10 single point, 8 runs (60 atoms): from 3 s to 4 s (both of those: 2×2×2 k-mesh) on one H100 GPU, summing to 29 s.", "r²SCAN DFPT permittivity and Born charges with their ground state (12 atoms, 120 k-points, further k-points of its own for the field's response): 5.6 min on 4 vCPUs (AMD EPYC 9R45).", "phono3py and FourPhonon, phonon Boltzmann transport with three-phonon scattering and randomly sampled four-phonon processes, after a fit of force constants to given forces (12 atoms, 850 three-phonon q-points): 4.2 min on 16 vCPUs (AMD EPYC).", "Together these used 12 vCPU-hours and 29 s of an H100."]}}